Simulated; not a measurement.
{"formula": "TaSeS", "space_group": "R3m", "property": "orbital make-up of the electronic states", "method": {"name": "r²SCAN+rVV10, with Löwdin's projections of the states", "program": "our DFT code", "known_error": "In our tests on 61 crystals, our DFT code and VASP agreed within 0.05 eV on a centre and 1 point on a share nine times in ten, but another choice of orbitals often changes a share by 10 to 60% of itself, and typically moves a centre by 0.1 eV, or by 0.3 for an early metal's d and 0.7 for a metal's p."}, "notes": ["Our DFT code projects the states on free atoms' orbitals, made orthogonal by Löwdin's method, and our own script averages over energy, so counts and shares are approximate.", "A shell's centre is the mean energy of the middle 80% of its filled states, over all its element's atoms, and its marks are the means around their 10% and 90% points. Its count includes its share of the bonds, so a formally empty shell has one too.", "Energies are from the Fermi level, and states are counted down to −17 eV. A shell may have gaps between its marks, so its centre is a mean and needn't be a level. Weight in a distant band can pull a mark far out, and the centre too.", "Densities of states are of both spins, and are converged to about 5%, except beside narrow peaks and in dips. Those at the Fermi level are averaged over about 0.1 eV, so beside a steep edge they take in its tail.", "The rest of the states lies in shells that aren't named, such as most elements' outer s, or in no orbital, as between the atoms. Most metals' empty p shells aren't projected on, so their neighbours' counts and shares take in part of that weight.", "These states are calculated without spin–orbit coupling, which would split Se 4p and Ta 5d.", "The remaining notes are on the crystal's structure and ground state.", "The magnetic orders were compared without spin–orbit coupling, which is strong on Ta, and can change which is lowest."], "caution": "The crystal's structure or ground state is in some doubt; see the notes after the results.", "values": {"filled_shells": {"Ta 5d": {"electrons_per_atom": 3.8, "centre_eV": null, "lower_mark_eV": null, "upper_mark_eV": -0.5}, "Se 4p": {"electrons_per_atom": 4.3, "centre_eV": -3.03, "lower_mark_eV": -5.4, "upper_mark_eV": -1.4}, "S 3p": {"electrons_per_atom": 4.4, "centre_eV": -3.62, "lower_mark_eV": -5.6, "upper_mark_eV": -1.5}}, "states_at_the_fermi_level_per_eV_per_atom": 0.52, "mean_states_per_eV_per_atom_in_ranges_from_the_fermi_level": {"−1.5 to 0 eV": 0.41, "−0.3 to 0 eV": 0.33, "0 to 0.3 eV": 0.55, "0 to 1.5 eV": 0.22}, "shares_at_the_fermi_level_percent": {"Ta 5d": 72, "S 3p": 13, "Se 4p": 7, "the rest": 7}, "states_at_the_fermi_level_per_eV_per_atom_of_its_element": {"Ta 5d": 1.14, "Se 4p": 0.12, "S 3p": 0.21}}, "structure": {"cell": {"a": 3.39, "c": 18.886}, "sites": [["Ta", "3a", 0, 0, 0], ["Se", "3a", 0, 0, 0.424], ["S", "3a", 0, 0, 0.2538]], "relaxed_in": "r²SCAN+rVV10", "starting_structure": "a calculated one from the Alexandria database"}, "ground_state": {"method": "r²SCAN+rVV10", "program": "our DFT code", "energy_above_hull_meV_per_atom": 4, "magnetic_order": "ferromagnetic", "kind_of_order_is_decided_in_this_method": false}, "notes_on_the_results": {"notes": ["Part of Ta 5d lies far down, among the s bands, which pull its lower mark down to −9.4 eV, and can pull its centre too, which comes out at −3.27 eV, so neither is given as a value.", "Within 1.5 eV of the Fermi level the density of states, per eV and atom and averaged over about 0.1 eV, is highest (1.13) at the lower end of that range. Within 1.5 eV of the Fermi level it is lowest (0.017) at the upper end of that range.", "The remaining notes are on the crystal's structure and ground state.", "The magnetic order is undecided, since the lowest states are too close to rank with confidence. DFT often gives a metal weak moments that the real one lacks, so this one's may not be real."]}, "run_times": {"this_property": ["Our DFT code, r²SCAN+rVV10 single point with density of states (3 atoms, 12×12×12 k-mesh, 23×23×23 k-mesh for the density of states, spin-polarised): 38 s on 16 vCPUs (AMD EPYC)."]}}